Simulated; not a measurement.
{"formula": "RbSr2USe5", "space_group": "Immm", "property": "refractive index and optical absorption", "method": {"name": "r²SCAN+rVV10 by independent particles, moved to HSE06's gap, without excitons, local fields, phonons or spin–orbit coupling", "program": "dft", "known_error": "We have no test on magnets, and in our tests on 54 other crystals with direct gaps over 1.2 eV, it missed the refractive index measured below the gap by 3% on average."}, "notes": ["In a magnet one shift for all transitions is crude, and those within an ion's own shell, which colour many such crystals, are missing. With uranium, spin–orbit coupling could lower the edge by anything from almost nothing to about 1.2 eV, and no value from this spectrum is corrected for that. If p, d or f levels of uranium form a band edge, spin–orbit coupling mixes them, which can brighten a weak or forbidden transition, though not one that parity forbids, and can shrink the spread between polarisations. r²SCAN+rVV10 misplaces the f levels of uranium, so the transitions from or to them are unreliable.", "Spin–orbit coupling, which is left out, splits a partly filled f shell, and may change the gap and this spectrum markedly.", "The onsets share the error of HSE06's gap. We have no test on such magnets, and in our tests on four magnetic dioxides of actinides HSE06 missed the measured gap by 0.3 eV on average.", "The remaining notes are on the crystal's structure and ground state.", "A partly filled 5f shell has several states in r²SCAN, and a calculation can end in one that is up to 0.1 eV per atom above the lowest, with another gap and another ranking of the magnetic orders.", "The ground state's moments on uranium are the spins alone, without the orbital moments that spin–orbit coupling brings. The real moments on uranium, and their order, may be quite different, or they may vanish.", "r²SCAN puts the filled 5f levels of uranium too high and the empty ones too low, so the real gap may be much wider than r²SCAN's.", "With spin–orbit coupling a gap in r²SCAN+rVV10 is usually too narrow, so it needn't be nearer the real one than the gap without.", "r²SCAN+rVV10 can choose the wrong magnetic order, or give one to a crystal that really has none."], "caution": "The crystal's structure or ground state is in some doubt; see the notes after the results.", "values": {"refractive_index_at_long_wavelengths": 2.41, "electronic_permittivity": 5.79, "refractive_index_at_589_nm": 3.0, "refractive_index_at_589_nm_by_polarisation": {"along a": 2.91, "along b": 3.05, "along c": 3.06}, "birefringence_at_long_wavelengths": 0.112, "birefringence_at_589_nm": 0.157, "abbe_number": null, "onset_of_direct_absorption_at_1_per_μm_eV": 1.59, "onset_above_band_gap_eV": 0.1, "onset_of_direct_absorption_at_10_per_μm_eV": 2.19, "direct_absorption_at_589_nm_per_μm": 5.3, "efficiency_of_an_ideal_solar_cell_0.5_μm_thick_by_direct_absorption_percent": 26.5}, "structure": {"cell": {"a": 5.301, "b": 7.673, "c": 14.76}, "sites": [["Rb", "2a", 0, 0, 0], ["Sr", "4j", 0.5, 0, 0.2911], ["U", "2c", 0.5, 0.5, 0], ["Se", "2d", 0.5, 0, 0.5], ["Se", "8l", 0, 0.2391, 0.3631]], "relaxed_in": "r²SCAN+rVV10", "starting_structure": "a calculated one from the Alexandria database"}, "ground_state": {"method": "r²SCAN+rVV10", "program": "dft", "energy_above_hull_meV_per_atom": 87, "magnetic_order": "antiferromagnetic", "kind_of_order_is_decided_in_this_method": false}, "notes_on_the_results": {"notes": ["Every transition is moved up by 0.65 eV, which makes the least direct gap 1.50 eV, as in HSE06. That is also its band gap, to within 0.02 eV.", "The transition across r²SCAN+rVV10's least direct gap is forbidden or nearly so: its Kane energy 2|p|²/m is under 0.01 eV. No transition at that point up to 3.0 eV higher has a mean Kane energy of 1 eV.", "Some polarisation reaches 1 per μm at 1.55 eV, and at 1.77 eV all of them do, a spread of 0.23 eV. By axis, it is first reached at 1.73 eV along a, 1.55 eV along b and 1.77 eV along c.", "Up to 9 eV, the mean ε₂, smoothed by 0.1 eV, has peaks of 3.8 at 2.6 eV, 5.9 at 5.1 eV and 5.4 at 7.3 eV.", "Light of 589 nm lies above the direct gap, so the index there is the real part of a complex one, which we haven't tested and which can change fast with the wavelength. The mean index doesn't rise from 656 nm to 486, where it is 2.71 and 2.65, so it has no Abbe number.", "Sunlight (AM1.5G) offers 29.4 mA/cm² above the band gap of 1.49 eV, of which a film 500 nm thick on a mirror, with no reflection at its front, absorbs 24.3. With only the radiative loss of a perfect absorber with that gap, a film's efficiency would be 26.5%.", "The remaining notes are on the crystal's structure and ground state.", "The magnetic order is undecided, since the states that were compared may fill their orbitals differently."]}, "run_times": {"this_property": ["HSE06 single point with band energies, 2 runs (18 atoms, 18 k-points, bands at 6 k-points, spin-polarised): 11 to 16 min each on 32 vCPUs (Intel Xeon).", "PBEsol+U single point, 2 runs (18 atoms, 5 k-points, spin-polarised): 27 to 44 s each on 4 vCPUs (Intel Xeon).", "PBEsol+U search for the lowest filling of the orbitals (18 atoms, 5 k-points, spin-polarised, light settings): 37 s on 4 vCPUs (Intel Xeon).", "r²SCAN+rVV10 single point with independent-particle optics, 2 runs (18 atoms, 64 k-points, spin-polarised): 36 s (1 k-point for the optics, 74 empty bands) and 33 min (147 empty bands, k·p interpolation between the k-points) on 16 vCPUs (AMD EPYC).", "Together these used 23 vCPU-hours."]}}